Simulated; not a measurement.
{"formula": "Ca2SbAt", "space_group": "R-3m", "property": "spin–orbit splittings at the band edges", "method": {"name": "r²SCAN with spin–orbit coupling", "program": "dft", "known_error": "In our tests on 11 semiconductors with no atom heavier than tellurium, r²SCAN's split-off energies were typically 5% under the measured ones (in Carrier and Wei, arXiv:cond-mat/0403409), while its gaps are usually too narrow, and its spin splittings have had only one test against measurement (Sakano et al., arXiv:1205.3005)."}, "notes": ["The bands, and so the gap, were made self-consistent with spin–orbit coupling, with no atom moved.", "The crystal has an inversion, which with time reversal keeps every level twofold, so no band's spins are split.", "Coordinates of k are in the reciprocal axes of the conventional cell.", "The remaining notes are on the crystal's structure and ground state.", "Nearly all the compounds of At from which the hull is built are copies of like elements' compounds, so a missing competing phase is likelier than usual.", "Spin–orbit coupling, left out unless a result names it, is strong in At. In our r²SCAN tests it raised four astatides' formation energies by 0.2 eV per At atom, lowered KAtF₄'s by as much, and narrowed the astatides' gaps by up to 0.9 eV.", "The gap in r²SCAN+rVV10 is typically 20 to 30% too narrow, by our tests.", "With spin–orbit coupling a gap in r²SCAN+rVV10 is usually too narrow, so it needn't be nearer the real one than the gap without."], "caution": "Some of these results are doubtful; see the notes after them.", "structure": {"cell": {"a": 4.635, "c": 22.824}, "sites": [["Ca", "6c", 0, 0, 0.2661], ["Sb", "3a", 0, 0, 0], ["At", "3b", 0, 0, 0.5]], "relaxed_in": "r²SCAN+rVV10", "starting_structure": "a guess, made by putting other elements into another crystal's structure, with its cell estimated from like compounds, by learned potentials and a fit to DFT's volumes"}, "values": {"r²SCAN_gap_without_the_coupling_eV": 1.55, "r²SCAN_gap_with_the_coupling_eV": 1.33, "valence_top_at": "Γ", "conduction_bottom_at": "zone-boundary point k = (0, 0.5, 1)", "valence_spin_splitting_meV": 0, "valence_spin_splitting_coefficient_α_eV_Å": 0, "conduction_spin_splitting_meV": 0, "conduction_spin_splitting_coefficient_α_eV_Å": 0}, "ground_state": {"method": "r²SCAN+rVV10", "program": "dft", "energy_above_hull_meV_per_atom": 6, "magnetic_order": "none"}, "notes_on_the_results": {"notes": ["Without the coupling, the valence edge at Γ has three levels within 505 meV. With it, the second pair of levels there lies 180 meV lower than the first, and the third 867 meV lower. The closest fit to one threefold level has a split-off energy of 614 meV. That doesn't count as a value, since levels so far apart may be unrelated, and fit by chance.", "Without the coupling, the conduction edge isn't a threefold level that lies clear of the other bands, so it gets no split-off energy."]}, "run_times": {"this_property": ["r²SCAN single point, 2 runs (4 atoms): 5 s (64 k-points) and 9 s (256 k-points) on 4 vCPUs (Intel Xeon).", "r²SCAN single point with band energies, 2 runs (4 atoms, 64 k-points): 6 s (bands at 48 k-points) and 6 s (bands at 13 k-points) on 4 vCPUs (Intel Xeon).", "r²SCAN+SOC single point with band energies (4 atoms, 64 k-points, with a search for the band edges over many further k-points): 56 s on 16 vCPUs (Intel Xeon).", "Together these used 17 vCPU-minutes."]}}